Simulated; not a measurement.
{"formula": "TaCrZn", "space_group": "R-3m", "property": "plasma frequency and Fermi velocity", "method": {"name": "r²SCAN", "program": "The DFT code and BoltzTraP2 26.3.1", "known_error": "In our tests on 28 metals, its plasma frequencies missed the measured ones by 13% in the median and were mostly too high, most of all in the magnets Fe and FeSn, at 1.7 and 2.6 times the measured."}, "notes": ["BoltzTraP2 interpolated the bands from 1909 irreducible k-points. The sums over the Fermi surface are at 300 K, without spin–orbit coupling. The plasma frequency is Drude's, unscreened. All electrons are taken to have one mean free path λ, which isn't calculated. Correlations that make electrons heavier are left out.", "These are the figures of the magnetic order that is given, and can change much with that order.", "The remaining notes are on the crystal's structure and ground state.", "r²SCAN puts the magnetic metals Cr, Fe and Co too low in energy beside many of their compounds, so one that has been made can seem unstable, most of all where that element is among its competing phases.", "r²SCAN can give a metal moments that are too large, or that the real one lacks, and can choose the wrong order.", "r²SCAN's large moments on Cr made several metals' volumes over 5% too large in our tests."], "values": {"plasma_frequency_eV": 2.05, "rms_fermi_velocity_1e5_m_per_s": 1.95, "resistivity_times_mean_free_path_1e-16_ohm_m2": 25.4, "lowest_plasma_frequency_eV": 1.79, "highest_plasma_frequency_eV": 2.16, "resistivity_times_mean_free_path_along_best_axis_1e-16_ohm_m2": 22.2, "resistivity_times_mean_free_path_along_worst_axis_1e-16_ohm_m2": 35.5, "spin_polarisation_of_current_percent": -14}, "structure": {"cell": {"a": 4.96, "c": 36.427}, "sites": [["Ta", "6c", 0, 0, 0.233], ["Ta", "6c", 0, 0, 0.3209], ["Ta", "6c", 0, 0, 0.4603], ["Cr", "3a", 0, 0, 0], ["Cr", "6c", 0, 0, 0.116], ["Cr", "9d", 0.5, 0, 0.5], ["Zn", "18h", 0.1639, 0.8361, 0.6093]], "relaxed_in": "r²SCAN", "starting_structure": "a calculated one from the Alexandria database"}, "ground_state": {"method": "r²SCAN", "program": "dft", "energy_above_hull_meV_per_atom": 96, "magnetic_order": "ferrimagnetic"}, "notes_on_the_results": {"notes": ["The plasma frequency is 2.16 eV in the ab plane and 1.79 along c, with a root mean square of 2.05.", "The resistivity times λ is 22.2 × 10⁻¹⁶ Ω m² in the ab plane and 35.5 along c, with a harmonic mean of 25.4.", "The mean plasma frequency is 1.34 eV for the majority spin and 1.55 eV for the minority spin, which add in squares. In these sums the two spins have 0.22 and 0.39 states per eV and atom, with root-mean-square velocities of 2.14 and 1.83 × 10⁵ m/s. With one relaxation time, the current's spin polarisation is 14%, in favour of the minority spin."]}, "run_times": {"this_property": ["r²SCAN single point with band energies, 13 runs (18 atoms, 432 k-points, spin-polarised): from 31 s (bands at 364 k-points) to 3.2 min (bands at 320 k-points) on 16 vCPUs, summing to 21 min.", "BoltzTraP2, band interpolation and Boltzmann transport, 5 runs (18 atoms, 16 bands): from 4 s (104 irreducible k-points) to 27 s (1,909 irreducible k-points) on 4 vCPUs (AMD EPYC), summing to 48 s.", "Together these used 5.6 vCPU-hours."]}}